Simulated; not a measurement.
{"material": "amorphous Sn₇₉Ge₁₆Ga₅ oxide", "nominal_atomic_percent": {"Ga": 1.68, "Ge": 5.38, "O": 66.39, "Sn": 26.55}, "how_its_cells_were_made": "The learned potential PET-MAD-S 1.6 cooled 6 melts of about 99 atoms (starting temperature 3200 to 3600 K) at 70 to 80 K/ps, with its pressure corrected to DFT's, to 45% of their starting temperature, and then to 300 K in a few ps. VASP, in r²SCAN+rVV10 without spin, then relaxed each glass's atoms and volume at 0 K. Springs kept the hot anions from pairing. So fast a quench leaves more disorder than a real glass has, and the composition may really crystallise or unmix.", "cell": "Number 3 of 6. One cell's values scatter about the glass's.", "atoms_in_the_cell": {"Ga": 2, "Ge": 5, "O": 65, "Sn": 26}, "structure": {"method": "A learned potential's quench, last relaxed in r²SCAN+rVV10 by our DFT code.", "cubic_cell_side_angstrom": 10.773, "positions_angstrom": {"Ga": [[1.08, 9.53, 8.95], [9.54, 9.44, 0.96]], "Ge": [[1.95, 1.62, 8.16], [8.69, 5.45, 1.64], [5.77, 9.63, 5.84], [8.48, 9.63, 9.08], [9.28, 6.57, 8.61]], "O": [[10.22, 0.11, 1.95], [5.77, 0.84, 0.79], [7.52, 6.18, 0.64], [2.67, 2.71, 3.86], [4.27, 5.33, 10.7], [5.79, 8.83, 7.47], [8.05, 8.03, 8.44], [2.11, 4.67, 2.09], [4.09, 6.8, 8.06], [0.28, 2.39, 2.98], [5.68, 9.34, 2.15], [4.45, 10.77, 6.9], [0.17, 3.26, 6.11], [9.88, 6.96, 10.18], [1.17, 9.5, 7.05], [8.82, 8.12, 5.04], [6.08, 3.07, 5.67], [3.24, 8.2, 5.64], [2.29, 1.41, 6.46], [7.12, 10.7, 5.59], [6.13, 5.97, 6.36], [8.75, 1.28, 10.71], [10.43, 0.56, 5.57], [6.37, 3.37, 0.06], [1.59, 5.34, 10.18], [6.15, 8.11, 4.8], [2.34, 0.16, 9.0], [10.14, 7.25, 7.18], [1.61, 5.74, 7.11], [7.73, 5.63, 8.53], [3.64, 6.34, 4.01], [8.61, 8.36, 2.24], [4.53, 10.02, 4.6], [1.8, 8.02, 9.63], [2.8, 7.12, 1.06], [3.08, 9.2, 2.51], [5.13, 1.69, 9.06], [8.27, 5.91, 3.36], [0.32, 8.94, 4.17], [7.72, 2.05, 2.68], [9.19, 10.37, 7.53], [5.25, 1.7, 3.62], [5.37, 6.89, 2.21], [1.92, 0.22, 4.28], [10.11, 4.83, 8.31], [7.92, 9.32, 0.03], [5.18, 4.21, 2.89], [0.43, 8.57, 1.48], [0.21, 2.0, 8.45], [5.52, 4.39, 8.33], [2.54, 3.09, 8.95], [3.63, 4.35, 6.05], [0.25, 6.13, 4.53], [8.53, 2.48, 5.52], [2.39, 0.67, 1.55], [8.57, 5.14, 6.01], [0.55, 2.67, 0.38], [3.88, 2.78, 0.87], [7.02, 10.74, 8.9], [10.36, 6.1, 1.85], [4.1, 9.56, 10.28], [8.96, 3.87, 1.08], [5.67, 7.61, 10.08], [8.02, 2.58, 8.15], [10.2, 9.71, 9.8]], "Sn": [[7.5, 6.62, 5.07], [7.1, 1.78, 9.84], [4.39, 3.38, 4.59], [10.01, 7.39, 3.42], [6.79, 7.96, 1.12], [3.2, 6.26, 6.14], [3.84, 5.57, 1.99], [7.1, 4.13, 7.11], [4.47, 3.56, 9.78], [3.64, 7.2, 9.99], [7.08, 1.61, 4.57], [10.66, 5.31, 6.27], [2.8, 10.14, 5.87], [9.52, 1.67, 7.0], [1.01, 1.99, 4.83], [0.6, 3.84, 9.51], [4.47, 8.17, 3.59], [5.81, 2.56, 1.82], [9.58, 2.05, 1.58], [0.85, 6.87, 0.39], [10.18, 9.23, 6.07], [2.04, 2.74, 1.82], [1.23, 10.06, 2.65], [5.01, 10.43, 8.76], [4.21, 10.46, 1.32], [6.15, 6.9, 8.25]]}}, "density": {"method": "The volume that VASP's r²SCAN+rVV10 gave after the learned potential's quench.", "known_error": "It was 4% from the measured density (root mean square) in 45 oxide glasses and dense films.", "g_per_cm3": 6.15}, "thermal_conductivity": {"method": "Calculated by the harmonic theory of Allen and Feldman, in r²SCAN+rVV10 without spin, by our plane-wave PAW DFT code. That relaxed the cell's atoms again at its volume, to 0.003 eV/Å, and found its force constants by perturbation theory, at 500 eV and Γ. They were interpolated to 4×4×4 wavevectors, with the long-ranged forces of the Born charges. A mode's diffusivity sums its couplings to the others by the heat flux, and we gave that sum's delta function a Gaussian's standard deviation of 1.2 meV, which is four spacings of the lower half of the modes. The modes have Bose–Einstein statistics, and the structure is frozen at every temperature. Anharmonicity, the long free paths of sound waves, any electrons' heat and a film's interfaces are left out.", "known_error": "It usually reads low, and it failed its check on films. For about 55 bulk oxide glasses at room temperature, it gave a median 0.8 of the measured value, and 0.65 to 1.1 for eight in ten. About a quarter of those were measured as diffusivities, which we multiplied by our own heat capacities. For 19 oxide and nitride films the median was 0.8 too, but that range was 0.5 to 1.6, and it predicted the changes between one laboratory's films no better than assuming none. In–Zn and In–Ga–Zn oxides read 0.45 to 0.75, and no oxide of Hf or Zr could be checked. Other temperatures are nearly unchecked, and the cold values can be much lower still, as Si₃N₄'s was at 100 K.", "at_300_k_w_per_m_k": 0.767, "along_x_y_and_z_at_300_k_w_per_m_k": [0.773, 0.767, 0.762], "by_temperature_w_per_m_k": {"100 K": 0.409, "150 K": 0.55, "200 K": 0.648, "250 K": 0.718, "300 K": 0.767, "400 K": 0.829, "500 K": 0.864, "600 K": 0.884}}, "dielectric_response": {"method": "Perturbation theory in r²SCAN+rVV10 by our DFT code, on a shifted 2×2×2 mesh, with the ions' part from the harmonic modes at Γ. One soft mode can dominate that part in a cell.", "known_error": "These weren't themselves checked against measurements. In 356 oxide cells both constants were a median 2% above those of a method in VASP, whose static constant erred by about 25% against measured oxides. That one was 1.6 to 1.8 times too high for five of nine films with much La or Zr, and only 0.4 to 0.6 of the four highest measured constants, those of Nb₂O₅, SrTa₂O₆, LaLuO₃ and a bismuth borate.", "electronic_dielectric_constant": 4.12, "static_dielectric_constant": 14.4, "mean_born_charges_e": {"Ga": 3.03, "Ge": 3.63, "O": -2.02, "Sn": 4.12}}, "run_times": ["r²SCAN+rVV10 relaxation, perturbation theory with a field and Allen–Feldman sums in our DFT code (98 atoms): 622 s on 16 vCPUs (AMD EPYC)."]}